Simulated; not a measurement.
{"formula": "NiPd2Zn3", "space_group": "P4/mmm", "property": "electric field gradients and quadrupole couplings", "method": {"name": "r²SCAN", "program": "our DFT code", "known_error": "In our tests on 74 crystals, 83 quadrupole couplings of various elements lay typically 10% from the measured ones, and within 25% four times in five, though small ones can be far off."}, "notes": ["The gradients are for atoms at rest. Vzz is the tensor's principal value of largest size. A coupling is the size of eQVzz/h, for the isotope's tabulated quadrupole moment Q (Stone, IAEA, INDC(NDS)-0833, 2021). A site's number counts its element's sites in the structure's order.", "The gradient at Pd is what is left of large parts that cancel. In our repeats of gradients over 0.3 × 10²¹ V/m² that passed our other checks, our DFT code's and VASP's sizes differed by over a quarter at 3 of 36 sites of Pd and 12 of 55 of Pt.", "The gradient at Ni is less sure than the known error says. In our repeats of gradients over 0.3 × 10²¹ V/m² that passed our other checks, our DFT code's and VASP's sizes differed by over a quarter at 17 of 48 sites of Ni and 12 of 44 of Ir, against 4% of all others."], "caution": "Some of these results are doubtful; see the notes after them.", "values": {"sites": {"Ni": {"Vzz_1e21_V_per_m2": -0.88, "asymmetry": 0.0, "isotope": "61Ni", "quadrupole_coupling_size_MHz": 3.46, "highest_NQR_line_MHz": 1.73}, "Pd": {"Vzz_1e21_V_per_m2": 5.08, "asymmetry": 0.0, "isotope": "105Pd", "quadrupole_coupling_size_MHz": 81.0, "highest_NQR_line_MHz": 24.3}, "Zn1": {"Vzz_1e21_V_per_m2": -1.92, "asymmetry": 0.0, "Vzz_axis": "along c", "isotope": "67Zn", "quadrupole_coupling_size_MHz": 5.67, "highest_NQR_line_MHz": 1.7}, "Zn2": {"Vzz_1e21_V_per_m2": -1.22, "asymmetry": 0.0, "Vzz_axis": "along c", "isotope": "67Zn", "quadrupole_coupling_size_MHz": 3.61, "highest_NQR_line_MHz": 1.08}}}, "structure": {"cell": {"a": 2.847, "c": 9.735}, "sites": [["Ni", "1a", 0, 0, 0], ["Pd", "2g", 0, 0, 0.325], ["Zn", "1d", 0.5, 0.5, 0.5], ["Zn", "2h", 0.5, 0.5, 0.1504]], "relaxed_in": "r²SCAN", "starting_structure": "a calculated one from the Alexandria database"}, "ground_state": {"method": "r²SCAN", "program": "our DFT code", "energy_above_hull_meV_per_atom": 16, "magnetic_order": "none"}, "notes_on_the_results": {"notes": ["At Ni and Pd, a coarser mesh of k-points may change the gradient by up to a quarter, or by 0.04 × 10²¹ V/m² where it is small."]}, "run_times": {"this_property": ["Our DFT code, r²SCAN single point with electric field gradients (6 atoms, 4,800 k-points): 14 s on 16 vCPUs (AMD EPYC).", "Our DFT code, r²SCAN single point with electric field gradients (6 atoms, 2,312 k-points): 28 s on 4 vCPUs (AMD EPYC).", "Together these used 5.6 vCPU-minutes."]}}